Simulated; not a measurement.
{"step": "SiHI2* → SiI2* + H*", "face": "Ti₅Si₃(0001)", "about": "Part of a network of reactions for the thermal atomic layer deposition of Ti5Si3 on itself. The slab was cut from the crystal at rev-vdW-DF2's lattice (a = 7.444, c = 5.105 Å), and is 7.7 Å thick, with its lowest 53% of atoms held and Si and Ti outermost. In rev-vdW-DF2 it had the lowest surface energy of 13 endings of 3 low-index faces that aren't polar, each in its smallest cell, at chemical potentials midway between those of the film's equilibria with its two neighbouring solids. It's a magnet in rev-vdW-DF2, with up to 0.3 μB on an atom, and the learned potentials that proposed its structures take no spin. In rev-vdW-DF2's tests of this slab with Cl, CO and an adatom, a finer k-mesh than the energies' moved an energy of adsorption by up to 0.005 eV (0.2%), and more held layers by 0.08 eV (3.8%), where the percentages are of those energies' mean size. The moments lie in the slab's held underside, and the calculated crystal has none. They vary by a few μB a cell with the method and the k-mesh, at little cost in energy. r²SCAN+rVV10 would make the clean slab a stronger magnet, and 10 meV an atom lower than without spin, but that state isn't used.", "method": "Plane-wave PAW DFT in our DFT code. rev-vdW-DF2 made the structures and vibrations, from starts that learned potentials proposed, and r²SCAN+rVV10, optB88-vdW and RPBE are single points on those structures. optB88-vdW is close kin to rev-vdW-DF2, so their agreement shows little, and RPBE has no dispersion, so it binds large fragments too weakly. A star marks what is adsorbed. Each fragment is alone in its cell on a clean face, where a film that grows is crowded and rough. Energies are electronic, with no zero-point energy unless they say so. The slab is Ti54Si36, with its lowest 48 atoms held, in a cell of 1.44 nm² by 25 Å, with a dipole correction. Its k-mesh is 2×2 shifted for structures and 3×3 shifted for energies, which are extrapolated from a Gaussian smearing of 0.2 eV. Each energy had a search for lower electronic states. rev-vdW-DF2's also tested for a magnet, and the other methods have spin only where it found one. Wavenumbers are with the slab held still, so by the reduced mass the stretch of a bond to one of its atoms is too low, by up to about half where that atom is much the lighter. Reactants and products are each at their lowest found, and apart, from runs that aren't among those timed here. Atoms count as bonded within 1.22 times the sum of their covalent radii plus 0.1 Å, and hollows of different stacking aren't told apart.", "search": "The learned potential PET-MAD began 18 scans and 40 guesses with the bonds half made, and refined the lowest, which it also tried at 24 other places. Another learned potential climbed from 32 copies of the lowest tops. DFT tried 1 of the lowest paths, and a lower one may exist. Moves between sites and conformers are taken to be faster than the step. One calculator jumped between all these structures, which is the likely cause of any warning on its trajectory's energy.", "known_errors": ["Against 15 barriers of small molecules on Ru, Rh, Ir and NiAl, derived from measurements (three are those of functionals that match molecular beams, one of them RPBE), the mean absolute error was 0.41 eV (46% of the mean size) in rev-vdW-DF2, 0.50 (55%) in r²SCAN+rVV10, 0.35 (39%) in optB88-vdW and 0.16 (18%) in RPBE. On average rev-vdW-DF2 put the 7 from the gas 0.56 eV (77%) too low, the 5 splittings on the surface 0.29 eV (31%) too low and the 3 recombinations 0.28 eV (22%) too high. In rev-vdW-DF2, 29 differences between them of over 0.2 eV (0.87 on average) were 58% off, and 86% had the right sign. So rev-vdW-DF2 missed our pass mark (0.2 eV and 25%, with differences under 50% off and 85% right in sign). RPBE met it. Trends between faces are barely tested. No measured case had a halogen, a precursor or a large ligand, or was on Mo or a silicide.", "A random 162 steps were searched again on PET-MAD alone, about three times as hard and from another seed. In rev-vdW-DF2 its top was over 0.1 eV lower (about 14% of a typical barrier) in 24, and that much higher in 11. Only 10 of the lower ones were converged saddles that lead to the products, and those were at most 0.5 eV lower.", "As a test of the program alone, VASP made r²SCAN+rVV10 single points on the same structures for 1099 steps of smaller fragments without spin. Its barriers differed from our DFT code's by a mean 0.004 eV (0.6% of their mean size), and by at most 0.03."], "outcome": "The top is a saddle that was converged on DFT's forces, with a negative curvature along its mode. DFT relaxations from its two sides gave the structures before and after it. Those could stop at 0.05 eV/Å, so either may be a shelf and no true minimum.", "top_above_the_reactants_eV": {"rev-vdW-DF2": 0.34, "r²SCAN+rVV10": 0.49, "optB88-vdW": 0.32, "RPBE": 0.47, "range": "0.17 eV, 42% of their mean size (0.17 eV without RPBE)"}, "reaction_energy_eV": {"rev-vdW-DF2": -0.93, "r²SCAN+rVV10": -0.94, "optB88-vdW": -0.93, "RPBE": -0.86, "range": "0.08 eV, 9% of their mean size (0.01 eV without RPBE)", "signs": "agree"}, "rates": {"about": "By transition-state theory, at kT/h over the highest in free energy of the top and the two sides, with no tunnelling, diffusion or count of equivalent paths. Where two fragments meet, a constant is per site, and is to be multiplied by both coverages. The adsorbate's atoms vibrate harmonically on a rigid slab, with imaginary modes and those under 50 cm⁻¹ raised to that, which understates the entropy of what is loosely bound.", "°C": [200, 300, 400], "forward": {"rev-vdW-DF2_zero_point_change_to_the_top_eV": -0.04, "rev-vdW-DF2_prefactor_over_the_top_at_300_°C_per_s": "1.4e+13", "log10_rate_constant_per_s": {"rev-vdW-DF2": [9.9, 10.5, 11.0], "r²SCAN+rVV10": [8.3, 9.2, 9.8], "optB88-vdW": [10.1, 10.7, 11.1], "RPBE": [8.6, 9.4, 10.0], "range": [1.8, 1.5, 1.3], "range_without_RPBE": [1.8, 1.5, 1.3]}}, "backward": {"rev-vdW-DF2_zero_point_change_to_the_top_eV": -0.03, "rev-vdW-DF2_prefactor_over_the_top_at_300_°C_per_s": "1.4e+13", "log10_rate_constant_per_s": {"rev-vdW-DF2": [-0.1, 2.3, 3.9], "r²SCAN+rVV10": [-1.8, 0.8, 2.7], "optB88-vdW": [0.1, 2.4, 4.1], "RPBE": [-0.8, 1.7, 3.5], "range": [1.9, 1.6, 1.4], "range_without_RPBE": [1.9, 1.6, 1.4]}}}, "in_rev-vdW-DF2": {"apart": {"SiHI2*": "I to 1 Ti (×2); Si to 3 Ti; H to 1 Ti", "H*": "H to 3 Ti", "SiI2*": "I to 1 Ti (×2); Si to 3 Ti"}, "along_the_path": {"before": {"eV_against_the_top_on_the_structures_mesh": -0.05, "parting_Si2–H3_Å": 1.77, "bonded": "I to 1 Ti (×2); Si to 3 Ti; H to 3 Ti"}, "top": {"eV_against_the_top_on_the_structures_mesh": 0.0, "parting_Si2–H3_Å": 2.11, "bonded": "I to 1 Ti (×2); Si to 3 Ti; H to 3 Ti"}, "after": {"eV_against_the_top_on_the_structures_mesh": -0.57, "parting_Si2–H3_Å": 3.25, "bonded": "I to 1 Ti (×2); Si to 3 Ti"}}, "at_the_top": {"bonds_to_the_slab_Å": {"I1–Ti(s)": [2.83], "Si2–Ti(s)": [2.5, 3.02, 3.02], "H3–Ti(s)": [1.89, 1.89, 1.91], "I4–Ti(s)": [2.83]}, "own_bonds_Å": {"I1–Si2": 2.64, "Si2–I4": 2.64}, "bader_charge_e": -1.13, "bader_charges_e": {"I1": -0.42, "Si2": 0.38, "H3": -0.67, "I4": -0.42}, "work_function_eV": {"clean": 4.54, "with_it": 4.5}, "d_band_centre_of_the_bonded_atoms_when_clean_eV": 0.95, "moment_of_the_cell_μB": {"clean": 2.07, "with_it": 2.52}, "largest_move_of_a_slab_atom_Å": 0.19, "wavenumbers_cm-1": "535i 37 45 56 78 92 99 160 207 294 1253 1373", "structure_Å": "I1 0.00 0.00 2.79; Si2 -2.34 -0.90 1.96; H3 -1.77 -1.23 -0.04; I4 -1.95 -3.37 2.79; Ti(s) -0.16 -0.24 -0.02; Ti(s) -1.82 -3.11 -0.03; Ti(s) -3.41 -0.28 -0.21"}}, "doubts": ["Some of these results are doubtful; see the notes after them."], "notes_on_the_results": {"doubts": ["SiHI2* has no spin in r²SCAN+rVV10, which would make the slab a stronger magnet. Its energy includes rev-vdW-DF2's change with spin less the clean slab's, of -0.01 eV.", "SiHI2* had the program's warning on its electronic state: unconfirmed state.", "H* has no spin in r²SCAN+rVV10, which would make the slab a stronger magnet. Its energy includes rev-vdW-DF2's change with spin less the clean slab's, of -0.03 eV.", "H* had the program's warning on its electronic state: changed order, unconfirmed state.", "SiI2* has no spin in r²SCAN+rVV10, which would make the slab a stronger magnet. Its energy includes rev-vdW-DF2's change with spin less the clean slab's, of -0.01 eV.", "SiI2* had the program's warning on its electronic state: unconfirmed state.", "The top has no spin in r²SCAN+rVV10, which would make the slab a stronger magnet. Its energy includes rev-vdW-DF2's change with spin less the clean slab's, of -0.01 eV.", "The top had the program's warning on its electronic state: unconfirmed state."]}, "run_times": ["a search for a fragment's poses with the learned potential PET-MAD (94 atoms): 782 s on 16 vCPUs (AMD EPYC).", "a search for a step's saddles with the learned potential PET-MAD (94 atoms): 2,040 s on 16 vCPUs (Intel Xeon).", "rev-vdW-DF2 search for a saddle and its ends in our DFT code, with the learned potential PET-MAD choosing the steps (94 atoms): 1,181 s on 16 vCPUs (AMD EPYC).", "rev-vdW-DF2 relaxation of a slab in our DFT code (90 atoms): 360 s on 16 vCPUs (AMD EPYC).", "rev-vdW-DF2 single point on a slab in our DFT code, with a search for lower electronic states, 5 runs (90 to 94 atoms): 38 to 9,352 s each on 16 vCPUs (AMD EPYC, Intel Xeon).", "r²SCAN+rVV10 single point on a slab in our DFT code, with a search for lower electronic states, 2 runs (90 to 94 atoms): 179 to 334 s each on 16 vCPUs (AMD EPYC, Intel Xeon).", "optB88-vdW single point on a slab in our DFT code, with a search for lower electronic states, 2 runs (90 to 94 atoms): 889 to 1,602 s each on 16 vCPUs (AMD EPYC, Intel Xeon).", "RPBE single point on a slab in our DFT code, with a search for lower electronic states, 2 runs (90 to 94 atoms): 1,175 to 1,472 s each on 16 vCPUs (AMD EPYC).", "searches for saddles and their ends with a learned potential, and not DFT (94 atoms): 25 s on one shared H100.", "rev-vdW-DF2 force constants of an adsorbate by finite differences in our DFT code (94 atoms): 1,205 s on 16 vCPUs (Intel Xeon)."]}